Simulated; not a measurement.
{"step": "RhF6* → RhF5* + F*", "covered_by": "CH3*, 6 in the cell, or 5.9 a nm²", "face": "RhAl(110)", "about": "Part of a network of reactions for the thermal atomic layer deposition of RhAl on itself. The slab was cut from the crystal at rev-vdW-DF2's lattice (a = 2.990 Å), and is 6.4 Å thick, with its lowest 50% of atoms held and Al and Rh outermost. In rev-vdW-DF2 it had the lowest surface energy of 8 endings of 5 low-index faces that aren't polar, each in its smallest cell, at chemical potentials midway between those of the film's equilibria with its two neighbouring solids. In rev-vdW-DF2's tests of this slab with Cl, CO and an adatom, a finer k-mesh than the energies' moved an energy of adsorption by up to 0.04 eV (2.3%), a wider cell (where the site was the same) by 0.009 eV (0.5%), and more held layers by 0.06 eV (3.7%), where the percentages are of those energies' mean size.", "method": "Plane-wave PAW DFT in our DFT code. rev-vdW-DF2 made the structures and vibrations, from starts that learned potentials proposed, and r²SCAN+rVV10, optB88-vdW and RPBE are single points on those structures. optB88-vdW is close kin to rev-vdW-DF2, so their agreement shows little. RPBE has no dispersion, so it binds large fragments too weakly, to the slab and to each other. A star marks what is adsorbed. Energies are electronic, with no zero-point energy unless they say so. PET-MAD ran with D3 dispersion. The slab is Al32Rh32, with its lowest 32 atoms held, in a cell of 1.01 nm² by 22.5 Å, with a dipole correction. Its k-mesh is 2×2 shifted for structures and 3×3 for energies, which are extrapolated from a Gaussian smearing of 0.2 eV. Each energy had a search for lower electronic states. rev-vdW-DF2's also tested for a magnet, and the other methods have spin only where it found one. In a bond or a structure the slab's atoms are marked (s) and the layer's (l), and z is from the slab's highest atom under the layer alone. Atoms count as bonded within 1.22 times the sum of their covalent radii plus 0.1 Å, and hollows of different stacking aren't told apart. Wavenumbers are with the slab held still, so by the reduced mass the stretch of a bond to one of its atoms is too low, by up to about half where that atom is much the lighter. The layer is held still too, so the stretch of a heavy atom's bond to one of its light atoms can be several times too low. The layer's copies are spectators, and whatever the equation names is added to them. Every structure has that same count, which stay whole on the slab but are arranged anew, and its energy is taken against the layer alone, as its own search arranged it, which needn't be the lowest way. What is added can squeeze the spectators into the rest of a small cell, which can cost more than on a wide face at this coverage. Only a metal atom that is added, bare or in a complex, may bond to spectators, and not if one of its ligands is their like. Any other bond to one counts as another species, and so as another step. Whether such a layer would form, or last at a process's temperature, isn't tested here. Each reactant and product is at its lowest found, in a cell of its own with the whole layer. But RhF6* was sought by landing the free molecule, so a lower form may lie behind a barrier. A path may pass through such a form, and the values still count from the given one.", "the_layer_alone_in_rev-vdW-DF2": {"copies_by_their_bonds": {"C to 1 Rh": 4, "C to 1 Al and 1 Rh": 2}}, "search": "The learned potential PET-MAD began 18 scans and 40 guesses with the bonds half made, tried tops in 112 further arrangements of the spectators, and refined the lowest. DFT tried 3 of its lowest paths, and a lower one may exist. Moves between sites, of the spectators too, are taken to be faster than the step.", "known_errors": ["Against 15 barriers of small molecules on Ru, Rh, Ir and NiAl, derived from measurements (three are those of functionals that match molecular beams, one of them RPBE), the mean absolute error was 0.41 eV (46% of the mean size) in rev-vdW-DF2, 0.50 (55%) in r²SCAN+rVV10, 0.35 (39%) in optB88-vdW and 0.16 (18%) in RPBE. On average rev-vdW-DF2 put the 7 from the gas 0.56 eV (77%) too low, the 5 splittings on the surface 0.29 eV (31%) too low and the 3 recombinations 0.28 eV (22%) too high. In rev-vdW-DF2, 29 differences between them of over 0.2 eV (0.87 on average) were 58% off, and 86% had the right sign. So rev-vdW-DF2 missed our pass mark (0.2 eV and 25%, with differences under 50% off and 85% right in sign). RPBE met it. Trends between faces are barely tested. No measured case had a halogen, a precursor or a large ligand, or was on Mo or a silicide.", "In all 26 whole reactions that were checked against tabulated enthalpies (of metal halides, carbonyls and RuO₄), all four methods put the way from the gaseous precursor to the film too far uphill, by a mean 1.6 to 1.9 eV a molecule (47% to 57% of the mean size). Their spread doesn't show this error, and how it's shared among the steps is unknown.", "That check is of clean faces. Among spectators only two values were checked, water's binding among O on Ru and CO's barrier to burning among O on Rh (with 0.44 of a layer, against the measured 0.5), and the mean absolute error was 0.18 eV (20% of the mean size) in rev-vdW-DF2, 0.33 (37%) in r²SCAN+rVV10, 0.18 (21%) in optB88-vdW and 0.27 (30%) in RPBE. These are too few for a pass.", "A lower arrangement may exist. A fragment that is no step's reactant has seldom had such a start.", "Of 161 random states and tops on covered faces, a search twice as long from another seed found one lower by over 0.1 eV for 29 (18%), by 1.12 eV at most, and only a higher one for 25. It found one for 1 of the 2 that had none.", "In 14 random cases with no spin in the narrower cells, VASP's r²SCAN+rVV10 gave the saddles' heights over their two ends within 0.008 eV of this program's on average (1.0% of their mean size), and 0.04 eV at worst."], "outcome": "The top is a saddle that was converged on DFT's forces, with a negative curvature along its mode. DFT relaxations from its two sides gave the structures before and after it. Those could stop at 0.05 eV/Å, so either may be a shelf and no true minimum. The Rh–F distance is already 2.47 Å in the minimum before this saddle, which is past what counts as a bond. ", "entrance": "PET-MAD pressed the molecule through the layer onto the slab and lifted it off in several ways, and DFT relaxed only the highest point of the lowest one or two, with the height of its centre held and springs that keep its bonds from stretching far, which can raise it. A point whose layer then moved by over 0.8 Å is passed over, so the easiest way in may be lower. It lay 3.8 Å from the slab, and at -2.31 eV against the free molecule in rev-vdW-DF2. So no clear barrier over the gas was seen, but the potential may hide one further in. In rev-vdW-DF2 it takes 0.9 eV/Å to hold it there, so it's on a steep slope, and the top lies elsewhere. The layer moved by up to 0.3 Å in that relaxation, so a point further in may lie higher.", "in_rev-vdW-DF2": {"apart": {"RhF6*": "Rh to 1 Rh; F to 1 Al (×3)"}, "along_the_path": {"before": {"eV_against_the_top_on_the_structures_mesh": -0.01, "parting_Rh1–F2_Å": 2.47, "bonded": "Rh to 1 Rh; F to 1 Al (×4)"}, "top": {"eV_against_the_top_on_the_structures_mesh": 0.0, "parting_Rh1–F2_Å": 2.58, "bonded": "Rh to 1 Rh; F to 1 Al (×4)"}, "after": {"eV_against_the_top_on_the_structures_mesh": -1.64, "parting_Rh1–F2_Å": 3.97, "bonded": "Rh to 3 Al and 1 Rh; F to 2 Al; F to 2 Al and 1 Rh; F to 1 Al (×3)"}}, "at_the_top": {"bonds_to_the_slab_Å": {"Rh1–Rh(s)": [2.84], "F2–Al(s)": [1.73], "F3–Al(s)": [1.75], "F6–Al(s)": [1.78], "F7–Al(s)": [1.77]}, "own_bonds_Å": {"Rh1–F4": 1.89, "Rh1–F5": 1.88, "Rh1–F6": 2.22, "Rh1–F7": 2.38}, "bader_charge_e": -3.17, "bader_charges_e": {"Rh1": 1.26, "F2": -0.86, "F3": -0.85, "F4": -0.54, "F5": -0.51, "F6": -0.82, "F7": -0.83}, "work_function_eV": {"the_layer_alone": 4.5, "with_it": 6.11}, "moment_of_the_cell_μB": 1.21, "wavenumbers_cm-1": "44i 55 64 79 97 125 136 156 181 187 208 237 249 257 273 433 460 485 497 547 583", "to_the_nearest_spectators_Å": ["F4–H(l) 2.15", "F2–H(l) 2.16", "F3–H(l) 2.25"], "structure_Å": "Rh1 0.00 0.00 2.60; F2 2.40 0.71 1.95; F3 -1.20 1.84 1.58; F4 0.03 1.54 3.71; F5 1.02 -0.98 3.85; F6 0.11 -2.07 1.80; F7 -2.22 -0.44 1.88; Rh(s) 0.06 0.13 -0.23; Al(s) 2.61 0.16 0.33; Al(s) -0.87 2.64 0.05; Al(s) 0.85 -2.29 0.20; Al(s) -2.62 0.11 0.25; H(l) 0.67 3.06 2.34; H(l) 4.49 0.64 2.50; H(l) -1.97 3.79 2.40"}}, "notes": ["On the clean face's lowest proposed path DFT found no saddle, as it only falls towards the products, so there is no top to compare.", "Past the top further bonds part, to give RhF4* + 2 F*, so the path doesn't end at the equation's products.", "Where a top lies below the reactants or the products, the barrier is only the rise to the higher of those."], "doubts": ["Some of these results are doubtful; see the notes after them."], "notes_on_the_results": {"doubts": ["RhF6* has a pose 0.14 eV lower in rev-vdW-DF2 that counts as broken, though its Rh–F distance is only 2.53 Å, so its energy depends on where a bond is taken to end.", "In rev-vdW-DF2 3 of 6 starts of RhF6* didn't stay as they were. The lowest of those became RhF5* + F*, 0.14 eV below the given state, which may be short-lived.", "On PET-MAD 23 of 56 starts of RhF6* broke up, so it may split where it reaches the slab, as most of those starts put it in a ready hole in the layer. Its state is only the lowest that stayed whole."]}, "run_times": ["a search for a fragment's layers with the learned potential PET-MAD (120 atoms): 3,419 s on 16 vCPUs (AMD EPYC).", "anneals by molecular dynamics, and relaxations with a learned potential, and not DFT (88 atoms): 93 s on one shared H100.", "relaxations with a learned potential, and not DFT (88 atoms): 2 s on one shared H100.", "rev-vdW-DF2 relaxation of a slab in our DFT code, 5 runs (88 atoms): 100 to 249 s each on 16 vCPUs (AMD EPYC, Intel Xeon).", "rev-vdW-DF2 single point on a slab in our DFT code, with a search for lower electronic states, 3 runs (88 to 95 atoms): 24 to 271 s each on 16 vCPUs (Intel Xeon).", "a search for a fragment's poses with the learned potential PET-MAD (71 atoms): 1,091 s on 16 vCPUs (AMD EPYC).", "a search for a step's saddles with the learned potential PET-MAD, 2 runs (71 to 95 atoms): 720 to 2,132 s each on 16 vCPUs (AMD EPYC).", "a search for a fragment's poses among spectators with the learned potential PET-MAD (95 atoms): 1,145 s on 16 vCPUs (AMD EPYC).", "rev-vdW-DF2 search for a saddle and its ends in our DFT code, with the learned potential PET-MAD choosing the steps, 4 runs (95 atoms): 669 to 6,137 s each on 16 vCPUs (AMD EPYC, Intel Xeon).", "r²SCAN+rVV10 single point on a slab in our DFT code, with a search for lower electronic states, 2 runs (88 to 95 atoms): 70 to 384 s each on 16 vCPUs (AMD EPYC, Intel Xeon).", "optB88-vdW single point on a slab in our DFT code, with a search for lower electronic states, 2 runs (88 to 95 atoms): 51 to 233 s each on 16 vCPUs (AMD EPYC, Intel Xeon).", "RPBE single point on a slab in our DFT code, with a search for lower electronic states, 2 runs (88 to 95 atoms): 33 to 167 s each on 16 vCPUs (AMD EPYC, Intel Xeon).", "rev-vdW-DF2 force constants of an adsorbate by finite differences in our DFT code, 2 runs (95 atoms): 512 to 881 s each on 16 vCPUs (Intel Xeon)."]}